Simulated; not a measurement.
{"formula": "AgMgAsO4", "space_group": "I-4", "property": "point defect", "of": {"defect": "As vacancy"}, "method": {"name": "r²SCAN supercell at one k-point, searched from several starting structures in PBEsol, corrected for its size, and set against HSE06's band edges", "program": "VASP 6.6.1, with our DFT code for the band edges and the permittivity, and pydefect 0.10.1 for the correction"}, "notes": ["Charges from +3 to −5 were calculated, in a supercell of 56 atoms whose images lie 10.5 Å apart. There, at one mean-value k-point, away from Γ, VASP relaxed 63 defect structures with PBEsol, and then, with r²SCAN, the best at each charge that the defect held. A relaxation stops, often at its first step in the second functional, once it is predicted to gain under 4 meV more in the first or 8 meV in the second, and that gain is counted. One that runs out of steps may have up to 50 meV left. The size correction (after Kumagai and Oba) uses a static permittivity of 5.5 to 7.8 by axis.", "Each charge's spin was chosen at a k-point that splits degenerate levels, and in PBEsol unless another came close there, so a higher one may be the true one. Only the nearest neighbours are listed, so longer bonds may be left out.", "The remaining notes are on the crystal's structure and ground state.", "r²SCAN puts Cu's and Ag's filled d levels too high, so such a compound's gap is typically 0.8 to 1.5 eV too narrow, and can close."], "caution": "Some of these results are doubtful; see the notes after them.", "values": {"stable_charges": null, "transition_levels": null, "formation_energy_with_fermi_level_at_valence_band_top_eV": null, "formation_energy_with_fermi_level_in_mid_gap_eV": null}, "structure": {"cell": {"a": 5.25, "c": 7.857}, "sites": [["Ag", "2a", 0, 0, 0], ["Mg", "2b", 0, 0, 0.5], ["As", "2c", 0, 0.5, 0.25], ["O", "8g", 0.1494, 0.2806, 0.3713]], "relaxed_in": "r²SCAN", "starting_structure": "a calculated one from the Alexandria database"}, "ground_state": {"method": "r²SCAN", "program": "our DFT code", "energy_above_hull_meV_per_atom": 55, "magnetic_order": "none"}, "notes_on_the_results": {"notes": ["The band edges are HSE06's, by our DFT code, 3.5 eV apart. Aligned by the mean electrostatic potential, HSE06's valence-band top lies 0.94 eV below r²SCAN's, and its conduction-band bottom 0.45 eV above r²SCAN's, whose gap is 2.12 eV with the supercell's settings. Unless it is said below, a deep level stays put while those edges move, so its depth changes by that edge's shift.", "The defect's levels aren't settled, since at a charge of 0 a run didn't finish or didn't settle, and at a charge of −5 the whole cell rearranged. Started from the same rearrangement, the perfect supercell gains nothing that matters in PBEsol, so the rearrangement is the defect's own, and reaches too far for this cell.", "The study goes on without counting those runs of the defect, so none of the numbers below is settled. That leaves no calculated state at a charge of 0 and −5, though one there may be stable. It may lie far lower, so any formation energy below may be far too high, and any charge beyond those that were calculated is a guess. As the Fermi level rises through the gap, the defect's charge goes from +2 to +1, then −1, then −2. (+2/+1) lies 0.24 eV above the valence-band top and 3.28 eV below the conduction-band bottom. (+1/−1) isn't settled: at a charge of 0, a state that holds its electron may be missing. Whatever that state's energy, the charges +1 and −1 cross 1.99 eV above the valence-band top and 1.52 eV below the conduction-band bottom, so the donor level is at least that deep. The charge of −1 may not be stable at all, since the state at a charge of 0 may lie lower. (−1/−2) lies 2.56 eV above the valence-band top and 0.96 eV below the conduction-band bottom.", "At a charge of −2, with three unpaired electrons and 96% of the atoms' spin on four O and four Ag, one Ag atom nearby moves 1.4 Å towards the site, and then has 3 O at 2.03 to 2.20 Å, while 3 other Ag atoms move 1.3 Å towards the site. At a charge of −1, with two unpaired electrons and 82% of the atoms' spin on three O and two Ag, one O atom nearby moves 2.0 Å, into the empty site, and then has 1 O at 1.42 Å. At a charge of +1, with two unpaired electrons and 87% of the atoms' spin on four O, its 4 nearest O (at first 1.69 Å away) move about 0.1 Å inwards, and 4 atoms have between them formed 2 O–O bonds of 1.36 Å. At a charge of +2, with three unpaired electrons and 69% of the atoms' spin on four O, one O atom nearby moves 1.0 Å, and then has 1 O at 1.33 Å, while 3 other O atoms move 0.9 to 1.0 Å, and 4 atoms have between them formed 2 O–O bonds of 1.34 Å.", "Formation energy, not settled: 6.76 eV with the Fermi level in mid-gap (4.77 eV at the valence-band top and 4.51 eV at the conduction-band bottom), with a chemical potential, counted from the element at 0 K, of −2.32 eV for As, in equilibrium with elemental Ag, solid AgMg₄(AsO₄)₃ (structure by analogy), solid Ag₃AsO₄ (structure by analogy) and solid MgAs₂O₆ (structure by analogy). By these energies the crystal can't form from O₂ at 1000 K and 1 bar (−1.10 eV for O), so, of the growths that its competing phases allow, the one that needs the least of that gas is taken, whether or not it is the best. These energies put the crystal 55 meV per atom above its competing phases of other formulas, so it is taken as level with them, which narrows the chemical potentials' range or fixes them.", "At a charge of −2 the defect can capture a hole from the valence-band top, which frees 2.56 eV. Its luminescence isn't settled, since its levels aren't, so these numbers are only for information. The atoms then rearrange, by 27.6 amu^½ Å in mass-weighted distance, and give 0.80 eV to phonons, so the emission peaks at 1.76 eV. Of that relaxation, 0.27 eV is the correction for the cell's size, mostly for the ions' polarisation beyond it. The motion and its forces are only those within the cell. An atom moves by 1.5 Å or more, so that distance is too long if a like site lies nearer. By the forces that set off that motion, the phonons' mean energy is 35 meV, and so the Huang–Rhys factor is 23. That makes the band 0.40 eV wide at half its height in the cold, and 0.51 eV at 300 K. The two states' parabolas cross 0.97 eV up, which is the classical barrier to capture without light. Any error in HSE06's gap passes into these energies.", "At a charge of +1, −1 and −5 at least one starting structure didn't settle, or rearranged the whole cell, and is left out. At a charge of −3 or above, the vacancy's holes can bond the anions around it in many ways. So further starting structures brought those anions together, or moved one towards the empty site. The most promising new structures, if any, were also relaxed in r²SCAN, and count where it finds them clearly lower. A still lower one isn't ruled out. The spin isn't settled, since with no unpaired electrons the charge of −1 lies only about 0.06 eV higher than with two. That near the valence-band top, and at so high a charge, (+2/+1) may not lie in the gap at all, given the error of the correction for the cell's size.", "These further numbers aren't settled. A state at a charge of −5 isn't counted, since the whole cell rearranged. If it is counted, then by r²SCAN's own states, at +3, +2, +1, −1, −2, −3, −4 and −5, the uncounted state at a charge of −5 misses being stable by 2.76 eV."], "on_the_method": {"known_error": "This sort of defect wasn't checked systematically, but donors' levels deeper than 0.1 eV were 0.4 eV from measured ones on average, and anion vacancies' 0.6 eV; formation energies were 0.5 eV off for Schottky and Frenkel pairs, nearly all in halides, and a like calculation of neutral oxygen vacancies was 0.8 eV off."}}, "run_times": {"this_property": ["Our DFT code, r²SCAN single point (7 atoms, 72 k-points): 6 s on 4 vCPUs (AMD EPYC).", "Our DFT code, HSE06 single point with band energies (7 atoms, 5×5×5 k-mesh, bands at 1 k-point): 24 s on 16 vCPUs (AMD EPYC).", "Our DFT code, r²SCAN single point with band energies (7 atoms, 6×6×6 k-mesh, bands at 4 k-points): 8 s on 4 vCPUs (AMD EPYC).", "Our DFT code, r²SCAN DFPT Γ-point phonons, permittivity and Born charges with their ground state (7 atoms, 5×5×5 k-mesh, further k-points of its own for the field's response): 15 s on 16 vCPUs (AMD EPYC).", "pydefect, finite-size charge corrections, 76 runs: 1 to 4 s each on 4 vCPUs, summing to 2.9 min.", "Its runs, timed or not, include those on the perfect crystal, and any on an element, but not those behind its hull of competing phases."]}}